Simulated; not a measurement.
{"material": "amorphous Y₀.₈Be₀.₂O₁.₄ on Si", "family": "amorphous insulators on silicon, germanium and other cubic channels", "design": {"channel": "Si", "host": "Y", "guest": "Be", "share": 0.2, "nitrogen": 0}, "what": "one cell of amorphous Y₀.₈Be₀.₂O₁.₄", "formula": "Be9Y36O63", "method": "Quenched from the melt with the learned potential PET-MAD, which also gave the vibrations, and relaxed with its cell in r²SCAN (our DFT code). The gap with vibrations is from one snapshot, so its difference from the gap at rest is noisy. A gap is at Γ. It passes over one filled level for every 20 anions, and up to as many empty ones that are spread over fewer than ten atoms. The optical permittivity is from r²SCAN in VASP.", "check_against_measurements": {"summary": "This method failed its check, against internal photoemission from one group on 12 channels and photoemission from seven groups on silicon. Between channels, a change in the insulator's conduction edge over the channel's valence edge was 0.68 eV off (root mean square), where 0.5 was allowed and predicting no change gives 0.70. A change of insulator was 0.69 eV off for electrons, against 0.64, and 0.87 for holes, against 0.92. Without silica, both were about twice as far off as predicting no change. Against internal photoemission, the conduction edges of insulators other than silica lay 0.5 eV too low on silicon, on average, and 0.5 eV too high on germanium. Barriers for holes were 0.7 eV too high on average, and Al₂O₃'s and HfO₂'s on silicon 0.9 to 2.3 eV too high. Nine of the alloy channels weren't compared, SiGe among them. The channel's gap, which the barrier for electrons subtracts, is unchecked, as are the density, the permittivity and the bonds.", "properties": {}}, "caveats": ["By our own rule, a cell is partly crystallised if its cations' strongest Bragg peak is over half a perfect crystal's. Glassy ones have 0.15 to 0.4 of it, and some lie between.", "The hybrid's gaps of these glasses can miss those of real films by about 2 eV either way. Silica's is 9.9 eV against a measured 8.9 (Afanas'ev and Stesmans, 2000)."], "quench_ps": 14.1, "partly_crystallised": false, "density_g_cm3": 4.856, "optical_permittivity_zz": 3.749, "gap_ev": {"r2scan": 4.228, "hse06": 5.198, "dielectric_dependent_pbe0": 6.08, "dielectric_dependent_pbe0_with_vibrations": 5.875}, "cations": {"Be": {"anions_around": 3.444, "median_bond_angstrom": 1.604}, "Y": {"anions_around": 6.528, "median_bond_angstrom": 2.304}}, "largest_force_left_ev_angstrom": 0.034, "structure_from_learned_potential": {"lattice_angstrom": [[11.381, 0.0, 0.0], [0.0, 11.381, 0.0], [0.0, 0.0, 11.381]], "sites_fractional": [["O", 0.5258, 0.2581, 0.1994], ["Be", 0.7849, 0.2702, 0.1049], ["O", 0.1921, 0.3144, 0.8036], ["O", 0.686, 0.1942, 0.7495], ["Y", 0.9987, 0.1781, 0.5019], ["Be", 0.7863, 0.1464, 0.3354], ["O", 0.7905, 0.0202, 0.3854], ["Y", 0.2865, 0.2701, 0.6305], ["Be", 0.2555, 0.1091, 0.3397], ["O", 0.7192, 0.2345, 0.985], ["O", 0.7347, 0.4041, 0.1435], ["Y", 0.2006, 0.3478, 0.3494], ["Y", 0.5474, 0.7932, 0.1983], ["O", 0.8904, 0.5422, 0.6737], ["O", 0.2994, 0.1978, 0.4401], ["O", 0.4825, 0.0043, 0.3152], ["Y", 0.5156, 0.5047, 0.5656], ["Y", 0.5942, 0.1106, 0.0739], ["O", 0.9004, 0.2438, 0.6553], ["O", 0.8943, 0.7938, 0.549], ["O", 0.6288, 0.4237, 0.6952], ["O", 0.2043, 0.1116, 0.6883], ["O", 0.7681, 0.1595, 0.2015], ["O", 0.0056, 0.6179, 0.4513], ["O", 0.6029, 0.7296, 0.8334], ["Y", 0.3551, 0.3076, 0.0951], ["Y", 0.2317, 0.8942, 0.1656], ["O", 0.8575, 0.0001, 0.846], ["O", 0.1306, 0.562, 0.7303], ["O", 0.201, 0.5507, 0.0336], ["O", 0.0487, 0.1384, 0.9233], ["O", 0.243, 0.9768, 0.3573], ["O", 0.0276, 0.512, 0.2352], ["Y", 0.7909, 0.6712, 0.4374], ["Y", 0.8444, 0.9315, 0.6623], ["Y", 0.8789, 0.3884, 0.2896], ["Y", 0.6193, 0.9489, 0.4513], ["O", 0.2093, 0.5398, 0.3735], ["O", 0.1597, 0.7656, 0.5619], ["O", 0.9262, 0.3017, 0.113], ["Y", 0.2764, 0.4945, 0.8468], ["O", 0.1477, 0.7428, 0.2635], ["Y", 0.4953, 0.7746, 0.683], ["Y", 0.0032, 0.7046, 0.6898], ["O", 0.4318, 0.2156, 0.745], ["O", 0.5497, 0.3655, 0.4419], ["O", 0.1209, 0.3446, 0.5378], ["O", 0.3763, 0.6632, 0.8212], ["Y", 0.7316, 0.596, 0.7576], ["Be", 0.3775, 0.9283, 0.3735], ["O", 0.6744, 0.4941, 0.9278], ["Y", 0.0066, 0.7056, 0.1434], ["Y", 0.0238, 0.9398, 0.9418], ["Be", 0.0968, 0.2704, 0.9003], ["O", 0.6678, 0.7105, 0.0566], ["O", 0.4017, 0.6618, 0.5314], ["Y", 0.3027, 0.6094, 0.2045], ["Y", 0.2233, 0.5856, 0.5568], ["O", 0.4312, 0.4363, 0.9515], ["Y", 0.2887, 0.1209, 0.866], ["O", 0.5929, 0.0102, 0.9007], ["O", 0.8211, 0.2483, 0.4195], ["Y", 0.8305, 0.9388, 0.2089], ["Y", 0.5172, 0.6172, 0.9712], ["O", 0.1145, 0.8592, 0.7836], ["O", 0.7409, 0.5036, 0.3627], ["O", 0.1243, 0.7932, 0.0262], ["Y", 0.0147, 0.4044, 0.6964], ["Y", 0.8571, 0.1926, 0.8512], ["O", 0.381, 0.7876, 0.3176], ["O", 0.8709, 0.8135, 0.0425], ["Be", 0.0783, 0.5755, 0.3493], ["O", 0.3463, 0.4566, 0.6476], ["O", 0.5885, 0.1323, 0.5236], ["O", 0.499, 0.5978, 0.1767], ["Y", 0.2779, 0.8119, 0.9017], ["Be", 0.7559, 0.489, 0.0368], ["Y", 0.5719, 0.3234, 0.8615], ["Be", 0.7978, 0.6956, 0.0485], ["Y", 0.7113, 0.8684, 0.9218], ["Y", 0.217, 0.9388, 0.6272], ["O", 0.9795, 0.3554, 0.8788], ["O", 0.0266, 0.9938, 0.5397], ["O", 0.9003, 0.7782, 0.2907], ["Y", 0.0675, 0.1686, 0.1377], ["Y", 0.7068, 0.2793, 0.5792], ["O", 0.0196, 0.9839, 0.1527], ["O", 0.6396, 0.6526, 0.5946], ["Y", 0.0338, 0.4491, 0.0405], ["O", 0.8675, 0.5774, 0.045], ["O", 0.8446, 0.7708, 0.7832], ["O", 0.1661, 0.3017, 0.0277], ["O", 0.3768, 0.7782, 0.0733], ["Be", 0.3994, 0.7655, 0.4492], ["Y", 0.0421, 0.8253, 0.4203], ["O", 0.2509, 0.1768, 0.2222], ["O", 0.4402, 0.1863, 0.9779], ["O", 0.6564, 0.7881, 0.3549], ["Y", 0.5463, 0.0632, 0.7264], ["O", 0.3735, 0.9289, 0.7616], ["O", 0.0396, 0.2473, 0.3212], ["Y", 0.5805, 0.4435, 0.2581], ["Y", 0.4822, 0.1952, 0.374], ["O", 0.2373, 0.9887, 0.9922], ["O", 0.6498, 0.9149, 0.6436], ["O", 0.4171, 0.8887, 0.5107], ["O", 0.662, 0.9363, 0.12], ["O", 0.3544, 0.421, 0.2475]]}, "structure_after_r2scan": {"lattice_angstrom": [[11.228, -0.183, 0.014], [-0.183, 11.591, 0.237], [0.014, 0.237, 11.279]], "sites_fractional": [["O", 0.5259, 0.2602, 0.201], ["Be", 0.7831, 0.2723, 0.1066], ["O", 0.1916, 0.3109, 0.8024], ["O", 0.6802, 0.1997, 0.7505], ["Y", 0.9899, 0.1754, 0.5023], ["Be", 0.7887, 0.1482, 0.3346], ["O", 0.8022, 0.0257, 0.393], ["Y", 0.2839, 0.2705, 0.6308], ["Be", 0.2469, 0.1061, 0.3406], ["O", 0.7186, 0.2369, 0.986], ["O", 0.7338, 0.4044, 0.1457], ["Y", 0.1967, 0.3482, 0.3498], ["Y", 0.5507, 0.7879, 0.1956], ["O", 0.8879, 0.5438, 0.6746], ["O", 0.2893, 0.1905, 0.4426], ["O", 0.4867, 0.0148, 0.3095], ["Y", 0.5144, 0.5082, 0.5598], ["Y", 0.5923, 0.107, 0.0812], ["O", 0.8956, 0.244, 0.6538], ["O", 0.9015, 0.7882, 0.5502], ["O", 0.6253, 0.4271, 0.6923], ["O", 0.2061, 0.1086, 0.696], ["O", 0.7661, 0.1563, 0.2003], ["O", 0.0252, 0.6162, 0.457], ["O", 0.6032, 0.7305, 0.8307], ["Y", 0.3545, 0.3043, 0.0955], ["Y", 0.2367, 0.8862, 0.1666], ["O", 0.8595, 0.9983, 0.8415], ["O", 0.1287, 0.5578, 0.7306], ["O", 0.2059, 0.5523, 0.0235], ["O", 0.049, 0.1388, 0.931], ["O", 0.2427, 0.9734, 0.3561], ["O", 0.0347, 0.5152, 0.2337], ["Y", 0.7901, 0.6727, 0.4414], ["Y", 0.8532, 0.9251, 0.6604], ["Y", 0.8785, 0.3954, 0.2904], ["Y", 0.6216, 0.955, 0.452], ["O", 0.2214, 0.5356, 0.3721], ["O", 0.1679, 0.7697, 0.568], ["O", 0.9243, 0.3091, 0.1164], ["Y", 0.2781, 0.4906, 0.8411], ["O", 0.1484, 0.7267, 0.2705], ["Y", 0.4931, 0.7739, 0.68], ["Y", 0.0076, 0.7027, 0.6963], ["O", 0.4302, 0.2128, 0.7457], ["O", 0.5404, 0.3638, 0.4453], ["O", 0.1159, 0.339, 0.5366], ["O", 0.3749, 0.6623, 0.8185], ["Y", 0.7298, 0.5989, 0.757], ["Be", 0.3816, 0.9337, 0.3684], ["O", 0.6719, 0.4961, 0.9282], ["Y", 0.0001, 0.7018, 0.1484], ["Y", 0.0256, 0.9391, 0.9467], ["Be", 0.0937, 0.2721, 0.9029], ["O", 0.6679, 0.7095, 0.0538], ["O", 0.4038, 0.6656, 0.5262], ["Y", 0.3014, 0.6009, 0.1946], ["Y", 0.2205, 0.5898, 0.5526], ["O", 0.431, 0.4338, 0.9506], ["Y", 0.2823, 0.1276, 0.8727], ["O", 0.5934, 0.0133, 0.9044], ["O", 0.8129, 0.2517, 0.4161], ["Y", 0.8276, 0.9309, 0.2196], ["Y", 0.5157, 0.6148, 0.9693], ["O", 0.113, 0.8581, 0.7872], ["O", 0.7404, 0.5068, 0.3663], ["O", 0.1244, 0.7914, 0.034], ["Y", 0.0093, 0.4051, 0.6902], ["Y", 0.8518, 0.1877, 0.849], ["O", 0.383, 0.7997, 0.3125], ["O", 0.8718, 0.8143, 0.0436], ["Be", 0.0955, 0.5901, 0.3439], ["O", 0.3433, 0.4576, 0.6446], ["O", 0.5869, 0.1313, 0.5234], ["O", 0.4998, 0.5971, 0.1802], ["Y", 0.2777, 0.8069, 0.9011], ["Be", 0.755, 0.4896, 0.0361], ["Y", 0.5704, 0.3209, 0.8619], ["Be", 0.7989, 0.6967, 0.04], ["Y", 0.709, 0.8714, 0.9202], ["Y", 0.2186, 0.9435, 0.6294], ["O", 0.9773, 0.3519, 0.8762], ["O", 0.0284, 0.9931, 0.5431], ["O", 0.9054, 0.7741, 0.2972], ["Y", 0.058, 0.1699, 0.1414], ["Y", 0.6993, 0.2845, 0.5767], ["O", 0.0187, 0.9824, 0.1586], ["O", 0.6414, 0.6567, 0.5901], ["Y", 0.0337, 0.452, 0.0336], ["O", 0.8672, 0.5803, 0.0411], ["O", 0.8474, 0.7676, 0.7861], ["O", 0.1622, 0.3068, 0.0286], ["O", 0.3783, 0.7724, 0.0718], ["Be", 0.3987, 0.7718, 0.4457], ["Y", 0.0505, 0.8251, 0.4228], ["O", 0.2439, 0.176, 0.2223], ["O", 0.4405, 0.1869, 0.9821], ["O", 0.669, 0.8034, 0.3497], ["Y", 0.5432, 0.0614, 0.7272], ["O", 0.3786, 0.9194, 0.7552], ["O", 0.0332, 0.2478, 0.3224], ["Y", 0.5772, 0.4407, 0.2582], ["Y", 0.4764, 0.1945, 0.376], ["O", 0.241, 0.9809, 0.9905], ["O", 0.6536, 0.9191, 0.6457], ["O", 0.4227, 0.8906, 0.5055], ["O", 0.6642, 0.9332, 0.1177], ["O", 0.3537, 0.4165, 0.2422]]}, "run_times": ["r²SCAN and HSE06 on the channel's crystal in our DFT code (8 atoms): 26 s on 16 vCPUs (Intel Xeon).", "melt, quench and vibrations of the glass with PET-MAD, 6 runs (108 atoms): 1,020 to 1,304 s each on 4 vCPUs (Intel Xeon).", "r²SCAN relaxation of the glass in our DFT code, 6 runs (108 atoms): 261 to 373 s each on 16 vCPUs (Intel Xeon).", "levels of the glass in our DFT code, once with HSE06 and twice with dielectric-dependent PBE0, 6 runs (108 atoms): 363 to 672 s each on 16 vCPUs (AMD EPYC, Intel Xeon).", "melt and quench of the insulator on the channel with PET-MAD, 10 runs (224 atoms): 457 to 1,661 s each on 16 vCPUs (AMD EPYC, Intel Xeon).", "r²SCAN relaxation of the stack in our DFT code, 10 runs (224 atoms): 122 to 315 s each on 16 vCPUs (AMD EPYC, Intel Xeon)."]}